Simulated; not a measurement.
{"formula": "YAlSe3", "space_group": "Pm", "property": "band gap under pressure", "method": {"name": "r²SCAN+rVV10, from cells of slightly less and more volume with the shape and atoms relaxed, at 0 K", "program": "dft", "known_error": "In our tests of r²SCAN on nine mostly stiff crystals without moments, the gap's dE/d ln V was on average 1.0 eV from the measured one and its dE/dP 7 meV per GPa, though a soft crystal's error per GPa can be many times that."}, "notes": ["The remaining notes are on the crystal's structure and ground state.", "The gap in r²SCAN+rVV10 is typically 20 to 30% too narrow, by our tests."], "structure": {"cell": {"a": 7.236, "b": 3.883, "c": 9.793, "beta": 93.71}, "sites": [["Y", "1a", 0, 0, 0], ["Y", "1a", 0.3061, 0, 0.3614], ["Al", "1b", 0.0765, 0.5, 0.7204], ["Al", "1b", 0.7497, 0.5, 0.3478], ["Se", "1a", 0.2615, 0, 0.787], ["Se", "1a", 0.7037, 0, 0.2007], ["Se", "1b", 0.0466, 0.5, 0.4724], ["Se", "1b", 0.2189, 0.5, 0.1473], ["Se", "1b", 0.5251, 0.5, 0.506], ["Se", "1b", 0.8054, 0.5, 0.8431]], "relaxed_in": "r²SCAN+rVV10", "starting_structure": "a calculated one from the Alexandria database"}, "values": {"gap_slope_with_pressure_meV_per_GPa": -63.8, "gap_slope_with_log_volume_eV": 2.0, "least_direct_gap_slope_with_log_volume_eV": 1.64, "hydrostatic_bulk_modulus_GPa": 31.3}, "ground_state": {"method": "r²SCAN+rVV10", "program": "dft", "energy_above_hull_meV_per_atom": 30, "band_gap_eV": 1.92, "magnetic_order": "none"}, "notes_on_the_results": {"notes": ["With 2% less and more volume (steps of 0.02 in ln V), and the shape and atoms relaxed, the pressure changes by +0.67 and −0.58 GPa, which is a bulk modulus of 31.3 GPa. Each 1% of volume changes a by 0.48%, b by 0.18% and c by 0.34%, and the angles too.", "The r²SCAN+rVV10 gap changes by −40 meV when squeezed and by +40 meV when stretched, so dE/d ln V is 2.00 eV and dE/dP is −63.8 meV per GPa.", "The least direct gap changes by −33 meV when squeezed and by +32 meV when stretched, so its dE/d ln V is 1.64 eV and its dE/dP is −52.3 meV per GPa."]}, "run_times": {"this_property": ["r²SCAN+rVV10 relaxation in a fixed cell, 9 runs (10 atoms, 140 k-points): from 21 s (3 steps) to 43 s (6 steps) on 16 vCPUs (Intel Xeon), summing to 5.0 min.", "r²SCAN+rVV10 single point with band energies, 2 runs (10 atoms, 36 k-points, bands at 43 k-points): 17 to 18 s each on 4 vCPUs (Intel Xeon).", "r²SCAN+rVV10 single point with band energies (10 atoms, 36 k-points, bands at 43 k-points): 11 s on 16 vCPUs (Intel Xeon).", "Together these used 85 vCPU-minutes."]}}